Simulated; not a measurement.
{"formula": "Y3Zn4Si4", "space_group": "Immm", "property": "optical response and colour of a metal", "method": {"name": "r²SCAN", "program": "dft", "known_error": "In our tests on 21 metals, its reflectance near 633 nm missed the measured one by 4 percentage points in the median, but by 19 to 28 in copper, TiN and AuAl₂, and in an earlier test by 38 in VN."}, "notes": ["The spectrum is that of independent particles, without local fields or spin–orbit coupling. The free electrons' damping isn't calculated, but taken as 0.1 eV. The transitions between bands are smeared by 0.1 eV, and their lifetimes, which would smooth peaks and dips, are left out.", "A reflectance is a flat surface's at normal incidence, and the colour is that of its mirror reflection in daylight. They and ε are means over polarisations. The film is free-standing and has that mean ε, and the sunlight is AM1.5G. The sphere is far smaller than the wavelength, and a value for a range is a mean over photon energy. The dip is the lowest clear local minimum from 390 to 750 nm, and its place is only rough.", "The lowest plasmon is taken as the first energy at which ε₁ rises through zero with an ε₂ under 2, or under 5 if that zero is sharp. The strongest peak of energy loss can lie far higher. Over 8 eV ε₁ often grazes zero, so the plasmon can be many eV wide, and another zero could have counted. Its energy hasn't been tested against measurement."], "structure": {"cell": {"a": 4.044, "b": 4.077, "c": 24.423}, "sites": [["Y", "2a", 0, 0, 0], ["Y", "4j", 0.5, 0, 0.3567], ["Zn", "4i", 0, 0, 0.2503], ["Zn", "4j", 0.5, 0, 0.0943], ["Si", "4i", 0, 0, 0.4524], ["Si", "4j", 0.5, 0, 0.1898]], "relaxed_in": "r²SCAN", "starting_structure": "a calculated one from the Open Quantum Materials Database"}, "values": {"unscreened_plasma_energy_of_free_electrons_eV": 3.68, "least_unscreened_plasma_energy_over_polarisations_eV": 3.33, "polarisation_of_plasmon_and_onset": "along c", "lowest_plasmon_eV": 15.1, "interband_onset_eV": null, "reflectance_percent": {"450 nm": 48, "550 nm": 50, "633 nm": 53, "650 nm": 54}, "permittivity_at_633_nm": {"ε1": 2.2, "ε2": 21}, "dip_in_reflectance": {"wavelength_nm": 480, "reflectance_percent": 47}, "interband_ε2": {"0.5 eV": 18, "0.75 eV": 14, "1 eV": 19, "1.25 eV": 24, "1.5 eV": 27, "2 eV": 20, "3 eV": 16, "5 eV": 11}, "colour_CIELAB": {"L*": 76, "a*": 2, "b*": 2, "C*": 3}, "sunlight_absorbed_by_an_opaque_piece_percent": 48, "daylight_through_a_10_nm_film_percent": 24, "width_of_hyperbolic_range_eV": 0.0, "absorption_of_a_small_sphere_in_water_um2_per_um3": {"400 to 700 nm": 13, "700 to 1350 nm": 4.2}, "mean_interband_ε2_from_800_to_2500_nm": 20}, "ground_state": {"method": "r²SCAN", "program": "dft", "energy_above_hull_meV_per_atom": 7, "magnetic_order": "none"}, "notes_on_the_results": {"notes": ["The free electrons' plasma energy is 3.68 eV (3.3 along a, 3.8 along b and 3.9 along c). The plasmon is given for light polarised along c, where the crystal conducts best. That polarisation's ε₁ first rises through zero at 0.71 eV, but with an ε₂ of 16 that is too damped to count as a plasmon. The lowest zero that is sharp, or has little loss, is the plasmon at 15.10 eV.", "Up to 8 eV, the mean ε₂ of the transitions between bands has a local peak of 27 at 1.5 eV. For light polarised along c, the ε₂ of the transitions between bands is already over 1 at 0.3 eV, the lowest energy that is looked at, so no onset is given. A clear window, in which it stays under 1 just above the plasmon, is looked for only where the plasmon lies under 5 eV.", "At 633 nm, by axis, ε is −1.9 + 23i along a, 6.8 + 22i along b and 1.8 + 18i along c. Depending on the polarisation, it reflects 57% along a, 52% along b and 51% along c, a contrast of 7 points by the unrounded values.", "The absorption of a small sphere of it in water has no strong, clear peak between 0.5 and 5 eV, but rises to 50 μm² per μm³ by 5 eV. The sphere's plasmon needs ε₁ near −3.5 and a small ε₂.", "From 3.51 eV to 3.94 eV, ε₁ is negative for one polarisation and positive for another, and that is the widest of several such stretches. But to count as hyperbolic it has to be larger in size than ε₂ in both, and no such range is 0.05 eV wide. Within that stretch it comes nearest at 3.82 eV, where ε is 0.38 + 14i along a, 2.7 + 18i along b and −2.4 + 16i along c."]}, "run_times": {"this_property": ["r²SCAN single point with independent-particle optics (11 atoms, 288 k-points, 123 bands, k·p interpolation between the k-points): 93 s on 4 vCPUs (AMD EPYC)."]}}